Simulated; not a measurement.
{"fragment": "CHCHC", "formula": "C3H2", "covered_by": "I*, 3 in the cell, or 3.0 a nm²", "face": "Rh(111)", "about": "Part of a network of reactions for the thermal atomic layer deposition of Rh on itself. The slab was cut from the crystal at rev-vdW-DF2's lattice (a = 3.811 Å), and is 6.6 Å thick, with its lowest 50% of atoms held. In rev-vdW-DF2's tests of this slab with Cl, CO and an adatom, a finer k-mesh than the energies' moved an energy of adsorption by up to 0.01 eV (0.6%), a wider cell (where the site was the same) by 0.04 eV (2.1%), and more held layers by 0.06 eV (3.0%), where the percentages are of those energies' mean size. The clean slab has no moment in rev-vdW-DF2, but r²SCAN+rVV10 has a magnetic state that is 3 meV an atom lower, which isn't used.", "method": "Plane-wave PAW DFT in our DFT code. rev-vdW-DF2 made the structures and vibrations, from starts that learned potentials proposed, and r²SCAN+rVV10, optB88-vdW and RPBE are single points on those structures. optB88-vdW is close kin to rev-vdW-DF2, so their agreement shows little. RPBE has no dispersion, so it binds large fragments too weakly, to the slab and to each other. A star marks what is adsorbed. Energies are electronic, with no zero-point energy unless they say so. PET-MAD ran with D3 dispersion. The slab is Rh64, with its lowest 32 atoms held, in a cell of 1.01 nm² by 22.5 Å, with a dipole correction. Its k-mesh is 2×2 shifted for structures and 3×3 shifted for energies, which are extrapolated from a Gaussian smearing of 0.2 eV. Each energy had a search for lower electronic states. rev-vdW-DF2's also tested for a magnet, and the other methods have spin only where it found one. In a bond or a structure the slab's atoms are marked (s) and the layer's (l), and z is from the slab's highest atom under the layer alone. Atoms count as bonded within 1.22 times the sum of their covalent radii plus 0.1 Å, and hollows of different stacking aren't told apart. Wavenumbers are with the slab held still, so by the reduced mass the stretch of a bond to one of its atoms is too low, by up to about half where that atom is much the lighter. The layer is held still too, so the stretch of a heavy atom's bond to one of its light atoms can be several times too low. The layer's copies are spectators, and whatever the equation names is added to them. Every structure has that same count, which stay whole on the slab but are arranged anew, and its energy is taken against the layer alone, as its own search arranged it, which needn't be the lowest way. What is added can squeeze the spectators into the rest of a small cell, which can cost more than on a wide face at this coverage. Only a metal atom that is added, bare or in a complex, may bond to spectators, and not if one of its ligands is their like. Any other bond to one counts as another species, and so as another step. Whether such a layer would form, or last at a process's temperature, isn't tested here.", "the_layer_alone_in_rev-vdW-DF2": {"copies_by_their_bonds": {"I to 3 Rh": 3}}, "known_errors": ["Against 9 binding energies of H, O and small molecules on Ru, Rh and Ir, derived from measurements, the mean absolute error was 0.33 eV (29% of the mean size) in rev-vdW-DF2, 0.49 (43%) in r²SCAN+rVV10, 0.33 (29%) in optB88-vdW and 0.29 (25%) in RPBE. In rev-vdW-DF2, all of them were too strong. RPBE's error is mostly that of NH₃ and two alkanes, which it binds too weakly or not at all. In rev-vdW-DF2, 7 differences between them of over 0.2 eV (0.61 on average) were 25% off, and 100% had the right sign. So rev-vdW-DF2 missed our pass mark (0.2 eV and 25%, with differences under 50% off and 85% right in sign). Trends between faces are barely tested. No measured case had a halogen, a precursor or a large ligand, or was on Mo or a compound.", "That check is of clean faces. Among spectators only two values were checked, water's binding among O on Ru and CO's barrier to burning among O on Rh (with 0.44 of a layer, against the measured 0.5), and the mean absolute error was 0.18 eV (20% of the mean size) in rev-vdW-DF2, 0.33 (37%) in r²SCAN+rVV10, 0.18 (21%) in optB88-vdW and 0.27 (30%) in RPBE. These are too few for a pass.", "A lower arrangement may exist. A fragment that is no step's reactant has seldom had such a start.", "Of 161 random states and tops on covered faces, a search twice as long from another seed found one lower by over 0.1 eV for 29 (18%), by 1.12 eV at most, and only a higher one for 25. It found one for 1 of the 2 that had none.", "In 14 random cases with no spin in the narrower cells, VASP's r²SCAN+rVV10 gave the saddles' heights over their two ends within 0.008 eV of this program's on average (1.0% of their mean size), and 0.04 eV at worst."], "search": "The learned potential PET-MAD relaxed 72 starts, and then 32 changes to the lowest. Some were set aside, as it broke up (4 starts); it bonded to a spectator (1 start). Another learned potential relaxed the lowest again. DFT relaxed 4 of the proposed structures.", "reaction": "3 CH4(g) → CHCHC* + 5 H2(g)", "its_energy_eV": {"covered": {"rev-vdW-DF2": 3.26, "r²SCAN+rVV10": 3.49, "optB88-vdW": 3.35, "RPBE": 4.43, "range": "1.17 eV, 32% of their mean size (0.23 eV without RPBE)", "signs": "agree"}, "clean": {"rev-vdW-DF2": 3.11, "r²SCAN+rVV10": 3.33, "optB88-vdW": 3.22, "RPBE": 4.23}}, "rise_from_the_clean_face_eV": {"rev-vdW-DF2": 0.15, "r²SCAN+rVV10": 0.17, "optB88-vdW": 0.13, "RPBE": 0.19, "range": "0.06 eV, 38% of their mean size (0.04 eV without RPBE)", "signs": "agree"}, "in_rev-vdW-DF2": {"bonded": "C to 3 Rh; C to 1 Rh; C to 2 Rh", "bonded_on_the_clean_face": "C to 3 Rh; C to 1 Rh; C to 2 Rh", "bonds_to_the_slab_Å": {"C1–Rh(s)": [1.94, 1.96, 2.07], "C2–Rh(s)": [2.21], "C4–Rh(s)": [2.01, 2.24]}, "own_bonds_Å": {"C1–C2": 1.44, "C2–H3": 1.1, "C2–C4": 1.43, "C4–H5": 1.1}, "bader_charge_e": -0.5, "bader_charges_e": {"C1": -0.34, "C2": -0.05, "H3": 0.06, "C4": -0.21, "H5": 0.04}, "work_function_eV": {"the_layer_alone": 4.59, "with_it": 4.38}, "wavenumbers_cm-1": "198 254 326 425 476 503 639 732 859 1024 1116 1181 1287 2946 3009", "to_the_nearest_spectators_Å": ["H5–I(l) 3.58", "H5–I(l) 4.11", "C1–I(l) 4.38"], "structure_Å": "C1 0.00 0.00 1.19; C2 -0.75 -0.81 2.11; H3 -1.25 -0.39 2.99; C4 -0.96 -2.16 1.69; H5 -1.62 -2.77 2.33; Rh(s) -1.55 -0.75 0.05; Rh(s) -0.12 1.60 0.07; Rh(s) 1.30 -0.77 -0.02; Rh(s) -0.11 -3.06 0.11; I(l) -2.79 -6.14 2.16; I(l) -5.53 -1.52 2.17; I(l) -2.85 3.18 2.16"}, "run_times": ["a search for a fragment's layers with the learned potential PET-MAD (74 atoms): 710 s on 16 vCPUs (AMD EPYC).", "anneals by molecular dynamics, and relaxations with a learned potential, and not DFT (67 atoms): 91 s on one shared H100.", "relaxations with a learned potential, and not DFT, 2 runs (67 to 72 atoms): 1 s each on one shared H100.", "rev-vdW-DF2 relaxation of a slab in our DFT code, 8 runs (67 to 72 atoms): 32 to 265 s each on 16 vCPUs (AMD EPYC, Intel Xeon).", "rev-vdW-DF2 single point on a slab in our DFT code, with a search for lower electronic states, 3 runs (67 to 72 atoms): 73 to 315 s each on 16 vCPUs (AMD EPYC, Intel Xeon).", "a search for a fragment's poses with the learned potential PET-MAD (69 atoms): 176 s on 16 vCPUs (AMD EPYC).", "a search for a fragment's poses among spectators with the learned potential PET-MAD (72 atoms): 294 s on 16 vCPUs (AMD EPYC).", "r²SCAN+rVV10 single point on a slab in our DFT code, with a search for lower electronic states, 2 runs (67 to 72 atoms): 119 to 581 s each on 16 vCPUs (AMD EPYC, Intel Xeon).", "optB88-vdW single point on a slab in our DFT code, with a search for lower electronic states, 2 runs (67 to 72 atoms): 34 to 95 s each on 16 vCPUs (AMD EPYC, Intel Xeon).", "RPBE single point on a slab in our DFT code, with a search for lower electronic states, 2 runs (67 to 72 atoms): 30 to 144 s each on 16 vCPUs (AMD EPYC, Intel Xeon).", "rev-vdW-DF2 force constants of an adsorbate by finite differences in our DFT code (72 atoms): 711 s on 16 vCPUs (Intel Xeon)."]}